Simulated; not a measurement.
{"formula": "NbCo4Ga3", "space_group": "R-3m", "property": "Bader charges", "method": {"name": "r²SCAN, with Bader's analysis of the density", "program": "our DFT code", "known_error": "In our tests on over 100 crystals, our DFT code's and VASP's mean charges of an element differed by 0.01 e in the median, and by about 0.3 e at most, in perchlorates, where our DFT code's match a calculation with all the electrons."}, "notes": ["Sites are numbered by element in the order of the structure's list, and are given only where an element's atoms differ by 0.05 e or more.", "A Bader charge is not an oxidation state: in a salt it's usually smaller, and in an alloy it also counts how the atoms share the space.", "Our own script averages the atoms' charges, and gives any maximum of the density on a bond between two like atoms of a non-metal or metalloid to those atoms.", "Electrons between the atoms, as in an electride, count as an atom's unless the density has a maximum there.", "The remaining notes are on the crystal's structure and ground state.", "r²SCAN puts the magnetic metals Cr, Fe and Co too low in energy beside many of their compounds, so one that has been made can seem unstable, most of all where that element is among its competing phases.", "r²SCAN can give a metal moments that are too large, or that the real one lacks, and can choose the wrong order."], "values": {"mean_charges_e": {"Nb": 1.11, "Co": -0.43, "Ga": 0.2}, "charges_of_unlike_sites_e": {"Co1": -0.38, "Co2": -0.48, "Ga1": 0.31, "Ga2": 0.15}, "mean_basin_volumes_Å3": {"Nb": 12.6, "Co": 12.4, "Ga": 12.2}}, "structure": {"cell": {"a": 4.132, "c": 20.056}, "sites": [["Nb", "3a", 0, 0, 0], ["Co", "6c", 0, 0, 0.1258], ["Co", "6c", 0, 0, 0.3761], ["Ga", "3b", 0, 0, 0.5], ["Ga", "6c", 0, 0, 0.2502]], "relaxed_in": "r²SCAN", "starting_structure": "a calculated one from the Alexandria database"}, "ground_state": {"method": "r²SCAN", "program": "our DFT code", "energy_above_hull_meV_per_atom": 44, "magnetic_order": "ferromagnetic"}, "run_times": {"this_property": ["Our DFT code, r²SCAN single point with Bader charges (8 atoms, 864 k-points, spin-polarised): 84 s on 4 vCPUs (AMD EPYC)."]}}